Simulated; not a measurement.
{"formula": "AgGaTeSe", "space_group": "Cc", "property": "point defect", "of": {"defect": "interstitial H"}, "method": {"name": "r²SCAN+rVV10 supercell at one k-point, searched from several starting structures in PBEsol, corrected for its size, and set against HSE06's band edges", "program": "VASP 6.6.1, with our DFT code for the band edges and the permittivity, and pydefect 0.10.1 for the correction", "known_error": "Hydrogen's levels were 0.07 eV from measured ones on average in eight semiconductors; formation energies were 0.5 eV off for Schottky and Frenkel pairs, nearly all in halides, and a like calculation of neutral oxygen vacancies was 0.8 eV off."}, "notes": ["Charges from +1 to −1 were calculated, in a supercell of 48 atoms whose images lie 11.2 Å apart. There, at one mean-value k-point, away from Γ, VASP relaxed twelve defect structures with PBEsol, and then, with r²SCAN+rVV10, the best at each charge that the defect held. A relaxation stops, often at its first step in the second functional, once it is predicted to gain under 4 meV more in the first or 8 meV in the second, and that gain is counted. One that runs out of steps may have up to 50 meV left. The size correction (after Kumagai and Oba) uses a static permittivity of 11.2 to 11.7 by axis.", "H₂ is taken as no richer than at 1000 K and 1 bar, and all else is at 0 K.", "Only its likeliest places were calculated, so a lower one may have been missed. Only the nearest neighbours are listed, so longer bonds may be left out.", "The remaining notes are on the crystal's structure and ground state.", "r²SCAN+rVV10 puts Cu's and Ag's filled d levels too high, so such a compound's gap is typically 0.6 to 1.1 eV too narrow, and can close."], "values": {"host_band_gap_eV": 1.29, "stable_charges": [1, -1], "transition_levels": [{"charges": "+1/-1", "above_valence_band_eV": 0.81, "below_conduction_band_eV": 0.49}], "formation_energy_with_fermi_level_at_valence_band_top_eV": {"+1": 1.06, "-1": 2.67}, "formation_energy_with_fermi_level_in_mid_gap_eV": 1.7, "growth_for_these_energies": {"favours_the_defect": "most", "chemical_potentials_from_elements_at_0_K_eV": {"H": -0.71}, "in_equilibrium_with": ["H₂ gas at 1000 K and 1 bar"]}}, "structure": {"cell": {"a": 8.706, "b": 8.704, "c": 7.113, "beta": 126.12}, "sites": [["Ag", "4a", 0, 0.135, 0], ["Ga", "4a", 0.0229, 0.3848, 0.4991], ["Te", "4a", 0.152, 0.1351, 0.7505], ["Se", "4a", 0.1268, 0.3899, 0.2485]], "relaxed_in": "r²SCAN+rVV10", "starting_structure": "a calculated one from the Open Quantum Materials Database"}, "ground_state": {"method": "r²SCAN+rVV10", "program": "our DFT code", "energy_above_hull_meV_per_atom": 12, "magnetic_order": "none"}, "notes_on_the_results": {"notes": ["Aligned by the mean electrostatic potential, HSE06's valence-band top lies 0.30 eV below r²SCAN+rVV10's, and its conduction-band bottom 0.24 eV above r²SCAN+rVV10's, whose gap is 0.75 eV with the supercell's settings. These values leave out spin–orbit coupling, which narrows the ground state's gap by 0.09 eV. Unless it is said below, a deep level stays put while those edges move, so its depth changes by that edge's shift.", "The level (+1/−1) takes more than one electron at once (negative U), and there the charge 0 lies 0.47 eV higher by a hydrogen-like estimate.", "At a charge of +1, it has 1 Se at 1.52 Å, and one Ag atom has moved 0.8 Å away from it. At a charge of −1, it has 1 Ga at 1.58 Å, and one Ga atom has moved 1.1 Å towards it."]}, "run_times": {"this_property": ["Our DFT code, r²SCAN single point, 2 runs (8 atoms): 15 s (48 k-points) and 31 s (180 k-points) on 4 vCPUs (AMD EPYC).", "Our DFT code, r²SCAN single point with band energies (8 atoms, 5×5×5 k-mesh, bands at 171 k-points): 18 s on 16 vCPUs (AMD EPYC).", "Our DFT code, r²SCAN single point with band energies, 2 runs (8 atoms): 15 s (80 k-points, bands at 4 k-points) and 20 s (5×5×5 k-mesh, bands at 5 k-points) on 4 vCPUs (AMD EPYC).", "Our DFT code, HSE06 single point with band energies (8 atoms, 75 k-points, bands at 1 k-point): 1.8 min on 16 vCPUs (AMD EPYC).", "Our DFT code, HSE06 single point (8 atoms, 75 k-points): 94 s on 16 vCPUs (AMD EPYC).", "Our DFT code, r²SCAN DFPT Γ-point phonons, permittivity and Born charges with their ground state (8 atoms, 5×5×5 k-mesh, 294-point k-mesh for the density and further k-points of its own for the field's response): 3.2 min on 16 vCPUs (AMD EPYC).", "pydefect, finite-size charge corrections, 12 runs: 2 to 3 s each on 4 vCPUs, summing to 25 s.", "Its runs, timed or not, include those on the perfect crystal, and any on an element, but not those behind its hull of competing phases."]}}